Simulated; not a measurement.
{"formula": "WCoP8", "space_group": "P-31c", "property": "band gap", "method": {"name": "HSE06, without phonons or spin–orbit coupling, but for the values that name the coupling", "program": "dft", "known_error": "In our tests HSE06 closed several narrow gaps, of up to 0.3 eV, and an optical one of 0.75 eV. A zero can also be false where the real crystal has a lower symmetry."}, "notes": ["The remaining notes are on the crystal's structure and ground state.", "r²SCAN puts the magnetic metals Cr, Fe and Co too low in energy beside many of their compounds, so one that has been made can seem unstable, most of all where that element is among its competing phases."], "values": {"band_gap_eV": 0.0, "band_gap_with_spin_orbit_eV": 0.0}, "structure": {"cell": {"a": 6.189, "c": 8.733}, "sites": [["W", "2c", "1/3", "2/3", 0.25], ["Co", "2b", 0, 0, 0], ["P", "4f", "1/3", "2/3", 0.5365], ["P", "12i", 0.044, 0.3154, 0.6502]], "relaxed_in": "r²SCAN", "starting_structure": "a guess, made by putting other elements into another crystal's structure, and relaxing or resizing it with learned potentials"}, "ground_state": {"method": "r²SCAN", "program": "dft", "energy_above_hull_meV_per_atom": 52, "band_gap_eV": 0.0, "band_gap_with_spin_orbit_eV": 0.0, "magnetic_order": "none"}, "notes_on_the_results": {"notes": ["When HSE06 is made self-consistent with spin–orbit coupling, there is still no gap."]}, "run_times": {"this_property": ["HSE06 single point with band energies (20 atoms, 48 k-points, bands at 9 k-points): 40 s on 16 vCPUs (AMD EPYC).", "r²SCAN+SOC single point with band energies (20 atoms, 81 k-points, with a search for the band edges over many further k-points): 34 s on 16 vCPUs (AMD EPYC).", "HSE06+SOC single point with band energies (20 atoms, 48 k-points, bands at 3 k-points): 3.5 min on 32 vCPUs (AMD EPYC).", "Together these used 2.2 vCPU-hours."]}}